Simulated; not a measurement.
{"series": "Core levels after adsorption of the disubstituted silanes, SiH2X2, on hydroxylated monoclinic ZrO₂(-111), with 4.5 bridging OH per nm²", "what_changes": "the group X", "about": "These values are gathered from the members' own records, and the series may have further members that aren't given here. A pair of members is compared in the methods that have both. The methods disagree on it if two put it in opposite orders, each by more than any stated margin, and it's otherwise too close to tell if one is within that margin. Signs are counted likewise. A percentage is null where the mean size is within the margin. Agreement between methods doesn't show that they're right.", "quantities": [{"quantity": "Si 2p3/2 binding energy from the clean face's vacuum level, in eV", "methods_and_checks": ["Plane-wave PAW DFT in VASP 6.6.1, as the difference of total energies with and without a core hole, corrected on a surface for the hole's periodic images. Each functional takes the same structure, which r²SCAN+rVV10 in our DFT code relaxed, mostly from a learned potential's proposal. Each element's binding energies are tied to one measured line, so the functionals' agreement on their size shows little, and it's their changes between members that test them. The runs have a frozen core, and on our test molecules r²SCAN's 2p shifts of Al, Si, P and S were on average 6 to 7% larger than all-electron PySCF's, by up to 0.6 eV, and some metals' were off by as large a share or more. A small shift whose initial- and final-state parts nearly cancel can be off by a larger one. A member with unlike atoms of an element gives the sort that its note names. Unless the quantity names an element, that atom can be of another element from one member to the next, as the one that binds comes first. Outside metals each face has its own zero, its vacuum level, so a change of binding energy between faces includes that of their potentials, and spectra wouldn't show it as it stands. Members can differ in their site and coverage, and their own records have the known errors."], "members": [{"member": "SiH2Cl2", "note": "2p3/2 of Si in SiH2Cl2, bonded to 2 H and 2 Cl, and to 2 O of the surface; its sort is unchecked against measurements", "r²SCAN": 106.27, "HSE06": 106.37, "PBEsol": 106.11}, {"member": "SiH2I2", "note": "2p3/2 of Si in SiH2I2, bonded to 2 H and 2 I, and to 2 O of the surface; its sort is unchecked against measurements", "r²SCAN": 105.97, "HSE06": 106.1, "PBEsol": 105.87}, {"member": "SiH2(NEt2)2", "note": "2p3/2 of Si in SiH2(NEt2)2, bonded to 2 H and 2 N, and to O of the surface; its sort is unchecked against measurements", "r²SCAN": 105.72, "HSE06": 105.82, "PBEsol": 105.62}, {"member": "SiH2(NHtBu)2", "note": "2p3/2 of Si in SiH2(NHtBu)2, bonded to 2 H and 2 N, and to O of the surface; its sort is unchecked against measurements", "r²SCAN": 105.89, "HSE06": 105.97, "PBEsol": 105.78}], "agreement": {"margin": 0.1, "all methods": {"on_each_member's_sign": {"agree": 4, "disagree": 0}, "on_each_pair's_order": {"agree": 5, "disagree": 0, "too_close_to_tell": 1}}, "HSE06 against r²SCAN": {"on_each_member's_sign": {"agree": 4, "disagree": 0}, "on_each_pair's_order": {"agree": 5, "disagree": 0, "too_close_to_tell": 1}, "mean_difference": 0.102, "mean_absolute_difference_as_percent_of_the_mean_size": 0.1, "mean_absolute_difference_in_changes_between_members_as_percent_of_their_mean_size": 8.7}, "PBEsol against r²SCAN": {"on_each_member's_sign": {"agree": 4, "disagree": 0}, "on_each_pair's_order": {"agree": 5, "disagree": 0, "too_close_to_tell": 1}, "mean_difference": -0.117, "mean_absolute_difference_as_percent_of_the_mean_size": 0.1, "mean_absolute_difference_in_changes_between_members_as_percent_of_their_mean_size": 11.0}}}, {"quantity": "shift of the named atom's line from the free molecule's, in eV", "methods_and_checks": ["Plane-wave PAW DFT in VASP 6.6.1, as the difference of total energies with and without a core hole, corrected on a surface for the hole's periodic images. Each functional takes the same structure, which r²SCAN+rVV10 in our DFT code relaxed, mostly from a learned potential's proposal. Each element's binding energies are tied to one measured line, so the functionals' agreement on their size shows little, and it's their changes between members that test them. The runs have a frozen core, and on our test molecules r²SCAN's 2p shifts of Al, Si, P and S were on average 6 to 7% larger than all-electron PySCF's, by up to 0.6 eV, and some metals' were off by as large a share or more. A small shift whose initial- and final-state parts nearly cancel can be off by a larger one. A member with unlike atoms of an element gives the sort that its note names. Unless the quantity names an element, that atom can be of another element from one member to the next, as the one that binds comes first. Outside metals each face has its own zero, its vacuum level, so a change of binding energy between faces includes that of their potentials, and spectra wouldn't show it as it stands. Members can differ in their site and coverage, and their own records have the known errors."], "members": [{"member": "SiH2Cl2", "note": "2p3/2 of Si in SiH2Cl2, bonded to 2 H and 2 Cl, and to 2 O of the surface; counted from free SiH2Cl2's Si bonded to 2 H and 2 Cl; its sort is unchecked against measurements", "r²SCAN": -2.58, "HSE06": -2.52, "PBEsol": -2.63}, {"member": "SiH2I2", "note": "2p3/2 of Si in SiH2I2, bonded to 2 H and 2 I, and to 2 O of the surface; counted from free SiH2I2's Si bonded to 2 H and 2 I; its sort is unchecked against measurements", "r²SCAN": -2.05, "HSE06": -1.97, "PBEsol": -2.1}, {"member": "SiH2(NEt2)2", "note": "2p3/2 of Si in SiH2(NEt2)2, bonded to 2 H and 2 N, and to O of the surface; counted from free SiH2(NEt2)2's Si bonded to 2 H and 2 N; its sort is unchecked against measurements", "r²SCAN": -0.4, "HSE06": -0.34, "PBEsol": -0.44}, {"member": "SiH2(NHtBu)2", "note": "2p3/2 of Si in SiH2(NHtBu)2, bonded to 2 H and 2 N, and to O of the surface; counted from free SiH2(NHtBu)2's Si bonded to 2 H and 2 N; its sort is unchecked against measurements", "r²SCAN": -0.38, "HSE06": -0.34, "PBEsol": -0.44}], "agreement": {"margin": 0.1, "all methods": {"on_each_member's_sign": {"agree": 4, "disagree": 0}, "on_each_pair's_order": {"agree": 5, "disagree": 0, "too_close_to_tell": 1}}, "HSE06 against r²SCAN": {"on_each_member's_sign": {"agree": 4, "disagree": 0}, "on_each_pair's_order": {"agree": 5, "disagree": 0, "too_close_to_tell": 1}, "mean_difference": 0.06, "mean_absolute_difference_as_percent_of_the_mean_size": 4.4, "mean_absolute_difference_in_changes_between_members_as_percent_of_their_mean_size": 1.5}, "PBEsol against r²SCAN": {"on_each_member's_sign": {"agree": 4, "disagree": 0}, "on_each_pair's_order": {"agree": 5, "disagree": 0, "too_close_to_tell": 1}, "mean_difference": -0.05, "mean_absolute_difference_as_percent_of_the_mean_size": 3.7, "mean_absolute_difference_in_changes_between_members_as_percent_of_their_mean_size": 0.7}}}, {"quantity": "shift from the substrate's own line, of a surface atom that the species has changed, in eV", "methods_and_checks": ["Plane-wave PAW DFT in VASP 6.6.1, as the difference of total energies with and without a core hole, corrected on a surface for the hole's periodic images. Each functional takes the same structure, which r²SCAN+rVV10 in our DFT code relaxed, mostly from a learned potential's proposal. Each element's binding energies are tied to one measured line, so the functionals' agreement on their size shows little, and it's their changes between members that test them. The runs have a frozen core, and on our test molecules r²SCAN's 2p shifts of Al, Si, P and S were on average 6 to 7% larger than all-electron PySCF's, by up to 0.6 eV, and some metals' were off by as large a share or more. A small shift whose initial- and final-state parts nearly cancel can be off by a larger one. A member with unlike atoms of an element gives the sort that its note names. Unless the quantity names an element, that atom can be of another element from one member to the next, as the one that binds comes first. Outside metals each face has its own zero, its vacuum level, so a change of binding energy between faces includes that of their potentials, and spectra wouldn't show it as it stands. Members can differ in their site and coverage, and their own records have the known errors."], "members": [{"member": "SiH2Cl2", "note": "3d5/2 of surface Zr bonded to 6 O, and to Cl of the species; its sort is unchecked against measurements", "r²SCAN": 0.13, "HSE06": 0.13, "PBEsol": 0.12}, {"member": "SiH2I2", "note": "3d5/2 of surface Zr bonded to 6 O, and to I of the species; its sort is unchecked against measurements", "r²SCAN": 0.06, "HSE06": 0.06, "PBEsol": 0.06}, {"member": "SiH2(NEt2)2", "note": "3d5/2 of surface Zr bonded to 6 O, and to N of the species; its sort is unchecked against measurements", "r²SCAN": -0.2, "HSE06": -0.19, "PBEsol": -0.18}, {"member": "SiH2(NHtBu)2", "note": "3d5/2 of surface Zr bonded to 6 O, and to N of the species; its sort is unchecked against measurements", "r²SCAN": -0.19, "HSE06": -0.19, "PBEsol": -0.17}], "agreement": {"margin": 0.1, "all methods": {"on_each_member's_sign": {"agree": 3, "disagree": 0, "too_close_to_tell": 1}, "on_each_pair's_order": {"agree": 4, "disagree": 0, "too_close_to_tell": 2}}, "HSE06 against r²SCAN": {"on_each_member's_sign": {"agree": 3, "disagree": 0, "too_close_to_tell": 1}, "on_each_pair's_order": {"agree": 4, "disagree": 0, "too_close_to_tell": 2}, "mean_difference": 0.0025, "mean_absolute_difference_as_percent_of_the_mean_size": 1.7, "mean_absolute_difference_in_changes_between_members_as_percent_of_their_mean_size": 2.4}, "PBEsol against r²SCAN": {"on_each_member's_sign": {"agree": 3, "disagree": 0, "too_close_to_tell": 1}, "on_each_pair's_order": {"agree": 4, "disagree": 0, "too_close_to_tell": 2}, "mean_difference": 0.0075, "mean_absolute_difference_as_percent_of_the_mean_size": 8.6, "mean_absolute_difference_in_changes_between_members_as_percent_of_their_mean_size": 8.9}}}, {"quantity": "N 1s binding energy from the clean face's vacuum level, in eV", "methods_and_checks": ["Plane-wave PAW DFT in VASP 6.6.1, as the difference of total energies with and without a core hole, corrected on a surface for the hole's periodic images. Each functional takes the same structure, which r²SCAN+rVV10 in our DFT code relaxed, mostly from a learned potential's proposal. Each element's binding energies are tied to one measured line, so the functionals' agreement on their size shows little, and it's their changes between members that test them. The runs have a frozen core, and on our test molecules r²SCAN's 2p shifts of Al, Si, P and S were on average 6 to 7% larger than all-electron PySCF's, by up to 0.6 eV, and some metals' were off by as large a share or more. A small shift whose initial- and final-state parts nearly cancel can be off by a larger one. A member with unlike atoms of an element gives the sort that its note names. Unless the quantity names an element, that atom can be of another element from one member to the next, as the one that binds comes first. Outside metals each face has its own zero, its vacuum level, so a change of binding energy between faces includes that of their potentials, and spectra wouldn't show it as it stands. Members can differ in their site and coverage, and their own records have the known errors."], "members": [{"member": "SiH2(NEt2)2", "note": "1s of N in SiH2(NEt2)2, bonded to 2 C and Si, and to Zr of the surface; its sort is unchecked against measurements", "r²SCAN": 403.09, "HSE06": 403.17, "PBEsol": 403.25}, {"member": "SiH2(NHtBu)2", "note": "1s of N in SiH2(NHtBu)2, bonded to H, C and Si, and to Zr of the surface; its sort is unchecked against measurements", "r²SCAN": 402.99, "HSE06": 403.06, "PBEsol": 403.09}], "agreement": {"margin": 0.1, "all methods": {"on_each_member's_sign": {"agree": 2, "disagree": 0}, "on_each_pair's_order": {"agree": 0, "disagree": 0, "too_close_to_tell": 1}}, "HSE06 against r²SCAN": {"on_each_member's_sign": {"agree": 2, "disagree": 0}, "on_each_pair's_order": {"agree": 0, "disagree": 0, "too_close_to_tell": 1}, "mean_difference": 0.075, "mean_absolute_difference_as_percent_of_the_mean_size": 0.0, "mean_absolute_difference_in_changes_between_members_as_percent_of_their_mean_size": null}, "PBEsol against r²SCAN": {"on_each_member's_sign": {"agree": 2, "disagree": 0}, "on_each_pair's_order": {"agree": 0, "disagree": 0, "too_close_to_tell": 1}, "mean_difference": 0.13, "mean_absolute_difference_as_percent_of_the_mean_size": 0.0, "mean_absolute_difference_in_changes_between_members_as_percent_of_their_mean_size": null}}}, {"quantity": "C 1s binding energy from the clean face's vacuum level, in eV", "methods_and_checks": ["Plane-wave PAW DFT in VASP 6.6.1, as the difference of total energies with and without a core hole, corrected on a surface for the hole's periodic images. Each functional takes the same structure, which r²SCAN+rVV10 in our DFT code relaxed, mostly from a learned potential's proposal. Each element's binding energies are tied to one measured line, so the functionals' agreement on their size shows little, and it's their changes between members that test them. The runs have a frozen core, and on our test molecules r²SCAN's 2p shifts of Al, Si, P and S were on average 6 to 7% larger than all-electron PySCF's, by up to 0.6 eV, and some metals' were off by as large a share or more. A small shift whose initial- and final-state parts nearly cancel can be off by a larger one. A member with unlike atoms of an element gives the sort that its note names. Unless the quantity names an element, that atom can be of another element from one member to the next, as the one that binds comes first. Outside metals each face has its own zero, its vacuum level, so a change of binding energy between faces includes that of their potentials, and spectra wouldn't show it as it stands. Members can differ in their site and coverage, and their own records have the known errors."], "members": [{"member": "SiH2(NEt2)2", "note": "1s of C in SiH2(NEt2)2, bonded to 2 H, N and C; its sort is unchecked against measurements", "r²SCAN": 289.93, "HSE06": 289.98, "PBEsol": 289.95}, {"member": "SiH2(NHtBu)2", "note": "1s of C in SiH2(NHtBu)2, bonded to N and 3 C; its sort is unchecked against measurements", "r²SCAN": 290.62, "HSE06": 290.69, "PBEsol": 290.73}], "agreement": {"margin": 0.1, "all methods": {"on_each_member's_sign": {"agree": 2, "disagree": 0}, "on_each_pair's_order": {"agree": 1, "disagree": 0}}, "HSE06 against r²SCAN": {"on_each_member's_sign": {"agree": 2, "disagree": 0}, "on_each_pair's_order": {"agree": 1, "disagree": 0}, "mean_difference": 0.06, "mean_absolute_difference_as_percent_of_the_mean_size": 0.0, "mean_absolute_difference_in_changes_between_members_as_percent_of_their_mean_size": 2.9}, "PBEsol against r²SCAN": {"on_each_member's_sign": {"agree": 2, "disagree": 0}, "on_each_pair's_order": {"agree": 1, "disagree": 0}, "mean_difference": 0.065, "mean_absolute_difference_as_percent_of_the_mean_size": 0.0, "mean_absolute_difference_in_changes_between_members_as_percent_of_their_mean_size": 13.0}}}]}